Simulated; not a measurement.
{"formula": "Na3TaF8", "space_group": "C2/c", "property": "Seebeck coefficient against doping and temperature", "of": {"carriers": "electrons"}, "method": {"name": "Boltzmann equation at a constant relaxation time, on r²SCAN's bands with spin–orbit coupling", "program": "The DFT code and BoltzTraP2 26.3.1", "known_error": "In our only tests with gaps over 1 eV in r²SCAN, on three oxides and TiCoSb, whose gaps reach 2.2 eV, it fell short of all 14 measured coefficients, typically by a third. Our checks add no k-points between the lines that a note describes, so a value can occasionally be off by several times what they show, above all where many bands cross near an edge, as in a supercell."}, "notes": ["Each mass is that of one parabolic band with as many electrons and the same conductivity or Seebeck coefficient.", "The values without an axis are for grains of all orientations side by side. In so low a symmetry the axes are the conductivity's principal ones, which are found anew at each doping and temperature.", "While one sign of carrier conducts, the coefficient depends on how the relaxation time changes with energy, and not on its length. The second set of values has scattering in proportion to the density of states, which in doped crystals missed measurements by more, nearly always falling short, and sometimes had the wrong sign.", "Doping only moves the Fermi level in the static crystal's bands, which is crude at 10²¹ per cm³. Phonon drag and polarons are left out, and whether the crystal can be so doped or so heated isn't calculated.", "The remaining notes are on the crystal's structure and ground state.", "The gap of a halide in r²SCAN is typically 25 to 35% too narrow, by our tests."], "caution": "Some of these results are doubtful; see the notes after them.", "values": {"net_doping_per_cm3": [1e+18, 1e+19, 1e+20, 1e+21], "seebeck_coefficient_microvolt_per_K": {"300 K": [-759, -560, -362, -168], "600 K": [-799, -600, -401, -200], "900 K": [-809, -610, -412, -208]}, "seebeck_coefficient_with_scattering_by_density_of_states_microvolt_per_K": {"300 K": [-706, -507, -310, -118], "600 K": [-771, -572, -374, -174], "900 K": [-792, -593, -395, -192]}, "seebeck_coefficient_by_axis_microvolt_per_K": {"best conducting": {"300 K": [-758, -560, -362, -168], "600 K": [-798, -599, -400, -206], "900 K": [-813, -615, -416, -213]}, "second": {"300 K": [-768, -570, -372, -178], "600 K": [-805, -607, -408, -198], "900 K": [-808, -610, -411, -207]}, "third": {"300 K": [-734, -535, -337, -140], "600 K": [-778, -580, -381, -179], "900 K": [-794, -595, -396, -193]}}, "conductivity_over_relaxation_time_1e18_per_ohm_m_s": {"300 K": [0.0017, 0.017, 0.16, 1.4], "600 K": [0.00086, 0.0086, 0.085, 0.77], "900 K": [0.00057, 0.0057, 0.056, 0.52]}, "conductivity_over_relaxation_time_by_axis_1e18_per_ohm_m_s": {"best conducting": {"300 K": [0.0022, 0.022, 0.22, 1.9], "600 K": [0.0011, 0.011, 0.11, 1.0], "900 K": [0.00076, 0.0076, 0.076, 0.7]}, "second": {"300 K": [0.0021, 0.021, 0.2, 1.8], "600 K": [0.0011, 0.011, 0.11, 1.0], "900 K": [0.00075, 0.0075, 0.074, 0.68]}, "third": {"300 K": [0.00073, 0.0072, 0.071, 0.56], "600 K": [0.00031, 0.0031, 0.03, 0.26], "900 K": [0.00019, 0.0019, 0.019, 0.17]}}, "fermi_level_above_the_conduction_band_bottom_eV": {"300 K": [-0.18, -0.12, -0.06, 0.01], "600 K": [-0.41, -0.29, -0.17, -0.05], "900 K": [-0.65, -0.48, -0.29, -0.11]}, "conductivity_mass_in_electron_masses": {"300 K": [17, 17, 17, 20], "600 K": [33, 33, 33, 37], "900 K": [50, 50, 50, 55]}, "seebeck_mass_in_electron_masses": {"300 K": [7.8, 7.8, 7.8, 7.2], "600 K": [5.3, 5.3, 5.3, 4.8], "900 K": [3.8, 3.8, 3.8, 3.4]}, "highest_power_factor_over_relaxation_time_1e10_W_per_m_K2_s": {"300 K": 4.1, "600 K": 3.1, "900 K": 2.2}, "doping_at_that_power_factor_per_cm3": {"300 K": 8e+20, "600 K": 1e+21, "900 K": 1e+21}, "seebeck_coefficient_at_that_power_factor_microvolt_per_K": {"300 K": -190, "600 K": -203, "900 K": -208}, "gap_of_these_bands_eV": 5.64}, "structure": {"cell": {"a": 11.506, "b": 5.336, "c": 11.084, "beta": 120.81}, "sites": [["Na", "4c", 0.25, 0.25, 0], ["Na", "8f", 0.1352, 0.2421, 0.6008], ["Ta", "4e", 0, 0.3164, 0.25], ["F", "8f", 0.0575, 0.4614, 0.9174], ["F", "8f", 0.062, 0.1276, 0.1387], ["F", "8f", 0.1563, 0.1102, 0.3909], ["F", "8f", 0.1676, 0.487, 0.7858]], "relaxed_in": "r²SCAN", "starting_structure": "a measured one from the Crystallography Open Database"}, "ground_state": {"method": "r²SCAN", "program": "dft", "energy_above_hull_meV_per_atom": 0, "magnetic_order": "none"}, "notes_on_the_results": {"notes": ["The electrons are so heavy that they may hop rather than move in bands, which the calculation assumes.", "The bands have a gap of 5.64 eV, against a gap of 5.65 eV without spin–orbit coupling.", "Within 0.3 eV of their bottom, the conduction bands have minima at the zone-boundary point k = (1, 0, 0) (one valley) and at the zone-boundary point k = (1, 0, −0.5) (one valley, 0.04 eV higher). Here k is in the reciprocal axes of the conventional cell. Valleys with a barrier of under 15 meV between them count as one. Where two bands cross, the interpolation can make the crossing look like a valley.", "The sums count the calculated bands' states within 1.2 eV of the band edges, with BoltzTraP2's limit on the Fermi function's argument (fd._FD_XMAX) set to 60. For the second set, our script finds the mean squared velocity at each energy in bins of 0.005 meV, on up to eight randomly shifted k-meshes.", "BoltzTraP2 interpolated the bands from 638 k-points that symmetry leaves distinct, and misses further points near the edges by about 1 meV. The crystal's lattice planes lie up to 9.5 Å apart, so each k-point near a band edge was put on a line of 16 across the zone, at right angles to those planes. As a check, the sums were repeated with lines of half as many, and with a Fourier series that is smoother from one line to the next, each time with other random shifts. That changes the given tables of Seebeck coefficients and conductivities by 4% or less, with a coefficient's size taken as at least 86 μV/K and at most 500.", "The highest power factor is sought among the dopings of 10¹⁷ to 10²¹ per cm³ that give the coefficient the carriers' own sign, and leave the Fermi level within 0.5 eV of the gap. At 900 K it is still rising at one of those limits.", "The remaining notes are on the crystal's structure and ground state.", "Learned potentials relaxed some other structures of this formula and put them higher, and DFT didn't calculate them, so one may still be lower."]}, "run_times": {"this_property": ["r²SCAN+SOC single point with band energies, 2 runs (24 atoms, 50 k-points): 25 s (bands at 40 k-points) and 27 s (bands at 46 k-points) on 16 vCPUs (AMD EPYC).", "r²SCAN+SOC single point with band energies, 3 runs (24 atoms, 50 k-points): from 2.9 min (bands at 200 k-points) to 7.0 min (bands at 199 k-points) on 16 vCPUs (Intel Xeon), summing to 14 min.", "BoltzTraP2, band interpolation and Boltzmann transport, 3 runs (24 atoms, 20 bands): from 16 s (326 irreducible k-points) to 27 s (638 irreducible k-points) on 4 vCPUs (AMD EPYC), summing to 64 s.", "BoltzTraP2, band interpolation and search for valleys (24 atoms, 20 bands, 46 irreducible k-points): 3 s on 4 vCPUs (AMD EPYC).", "Together these used 4.1 vCPU-hours."]}}